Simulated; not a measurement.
{"property": "capture of carriers at a defect's level", "host": "4H-SiC", "formula": "SiC", "space_group": "P6_3mc", "defect": "C on a site of Si next to F on a site of C", "symbol": "C_Si–F_C", "level": "(+1/0)", "series": ["Capture at the levels of C_Si–F_C in 4H-SiC", "Capture at the (+1/0) level of C_Si in 4H-SiC, alone and with a neighbouring defect", "Capture at the (+1/0) level of F_C in 4H-SiC, alone and with a neighbouring defect"], "method": "Every value is calculated by DFT, and not measured, in our plane-wave PAW DFT code. Each is under its method's name: the screened hybrid HSE06; DD-r²SCAN, which is r²SCAN with a share of 1/ε∞ = 0.151 of unscreened exact exchange; the middle-range hybrid HISS; or plain r²SCAN, whose gap is too narrow. The cell has 160 sites, on r²SCAN's lattice, with a shifted 2×2×2 k-mesh and smooth cutoffs centred on 510 eV (HSE06 and HISS) and 570 eV (DD-r²SCAN and r²SCAN). Each charge's start came from a search of many sites, shapes and spins in r²SCAN and HSE06, on an earlier build. HSE06 relaxed those starts. To find two states that a downhill path joins, one charge's structure is then given the other charge and relaxed. Each method relaxed both states at those spins, and followed each along the line through the minima, with closed shells kept unpolarised. Lower electronic states were searched for at both minima's structures, and not at the other points. The points take a looser SCF tolerance than the default, which moved a test's energy by under 0.2 meV. Where the carrier leaves its orbital on the defect, the difference of the two curves is extended as a straight line. Levels have Kumagai and Oba's correction (Phys. Rev. B 89, 195205), and count from that method's own band edges. The ions beyond the cell are added, as a second vibration that a point charge displaces, to the relaxation energies, Huang–Rhys factors, light, barriers and cross-sections. Cross-sections follow Alkauskas, Yan and Van de Walle (Phys. Rev. B 90, 075202), on each method's anharmonic curves. All take HSE06's electron–phonon coupling with the bands within 26 meV of the edge, uncorrected for the cell's charge, and a point charge's Sommerfeld factor at HSE06's harmonic mean mass. That analysis is by our own code. There is no spin–orbit coupling, dispersion term, vibrational entropy or narrowing of the gap by vibrations.", "lab_check": {"result": "This kind missed most of the marks that were set before it was compared with measurements. Only its levels passed. The figures are HSE06's, mostly for Si, Ge and GaN, and no gate oxide or silicon nitride was checked.", "levels": "Passed in HSE06 and DD-r²SCAN, and missed in the other two. 55 of 57 were found, and missed by 0.13 eV on average (10% of the gap), and by up to 0.67. DD-r²SCAN's missed by 0.13, HISS's by 0.18 and r²SCAN's by 0.28. Differences within a host missed by 0.14 eV, which is 90% of their mean size, though those over 0.2 eV had the right sign in 93% of pairs. The only three in oxides (Ga₂O₃ and ZnO) were all about 0.4 eV too shallow (34 to 71% of their depth). HSE06's gaps of GaN and AlN are 8% too narrow, and the other hybrids' 5 to 16% too wide. Oxides' gaps may be further off.", "relaxation_energies": "Missed. 20 were too large by 0.17 eV on average (53% of the measured mean), as an offset and not a factor, and the other hybrids' were larger still. In GaN about 0.07 eV of that comes from how the measured ones are defined. Changes within a host were good to 28%, and those over 0.1 eV had the right sign in 96% of pairs. Ten phonon energies were 37% too low, largely as they leave out the ions beyond the cell.", "light": "Missed. All 16 energies were too low, by 0.45 eV on average (17%; DD-r²SCAN's missed by 12% and HISS's by 11%) and by up to 1.3 in ZnO, though changes over 0.2 eV within a host all had the right sign. Ten widths in GaN were within 11% on average, but their order was unreliable.", "cross_sections": "Missed badly. 30 of 44 got a value. The 16 that release under three times their relaxation energy were off by a median factor of 10, and by up to 10⁵. The other 14 were off by a median factor of about 6,000, and by up to 10¹⁰ or more, nearly all too low, as were all 7 at attractive centres.", "barriers": "Missed. The cross-sections' own had a value for only 11, which missed by 0.02 eV on average, or as much as their size. Of the 16 classical barriers on the curves, 8 were under 0.1 eV, and the rest were 0.12 to 2.3 eV. So a high barrier or a small cross-section here doesn't show that the real capture is slow."}, "known_error": "A random sample, of 69 levels of 25 defects, was repeated in HSE06 in a cell about twice as large, at one k-point. In gaps over 2 eV the levels moved by 0.3% of the gap on average, the relaxation energies by 1.5% of their mean and the barriers by 5% of theirs. In narrower gaps those were 1.3%, 7% and 27%, the last mostly in a few cases. Cross-sections typically moved under twofold, but at worst by over 10⁵ (in Ge). By the later, fuller set of those repeats, about one in nine distances between the minima, and one in seven Huang–Rhys factors, moved by 10% or more. Searching 26 crossings in all coordinates changed their barriers by about 20% of their mean, and lowered 5 by over 0.1 eV. In a small cell, VASP's HSE06 repeated 172 sums of the two relaxation energies to 0.3% of their mean in the wider gaps, and to 0.5% in the narrower. In one more it ended in another electronic state, and was 55% higher. A barrier that rests on an extended curve is rough. Searching 61 defects again, with three times the random moves, found a lower state at 7 of their 183 stable charges (4%).", "definitions": "Q is the mass-weighted distance along the straight line from the higher charge's minimum (x = 0) to the lower's (x = 1). A charge's relaxation energy is its energy at the other's structure above its own minimum. Its phonon energy is from the cell's curvature along Q about that minimum, and its Huang–Rhys factor counts the phonons in its relaxation. A barrier on the curves is the least classical energy at which the two states meet, with the carrier at its band's edge. Tunnelling or a crossing off the line can make a real activation energy far lower, and a repulsive centre's field adds to it. Marcus's is (released − λ)²/4λ, for the mean relaxation energy λ, where the two are within twofold. A capture is inverted if it releases more than the final charge's relaxation energy. Light's energies are vertical ones, between the level and that band's edge. They're given where they lie in the gap and both charges keep the carrier on the defect, and don't show that it glows. A width is at half height, for a Gaussian. It takes one vibration along the line for all those in the cell, and so is narrower than they would give wherever soft and stiff ones both take part. A cross-section is for direct capture by many phonons alone, into one final structure, and is the coefficient over √(3kT/m), with the density-of-states mass. It leaves out capture through excited or hydrogen-like states, other vibrations, Auger capture and light, so a real one can be far larger. The carrier is taken to be in its band, though many oxides trap holes by themselves. A host's atom between the sites, with an empty site beside it, has sometimes just swung aside by about 1 Å, with its bonds whole. A small v is a vacancy.", "notes_with_values_in_HSE06_unless_they_name_another_method": ["Some of these results are doubtful; see the notes after them."], "band_gap_eV": {"HSE06": 3.14, "DD-r²SCAN": 3.5, "HISS": 3.68, "r²SCAN": 2.61}, "level_above_valence_band_eV": {"HSE06": 1.97, "DD-r²SCAN": 2.14, "HISS": 2.36, "r²SCAN": 1.62}, "distance_between_the_minima_u½Å": {"HSE06": 4.83, "DD-r²SCAN": 4.86, "HISS": 4.93, "r²SCAN": 4.77}, "longest_move_of_an_atom_Å": {"HSE06": 0.77, "DD-r²SCAN": 0.79, "HISS": 0.8, "r²SCAN": 0.77}, "part_of_each_relaxation_energy_from_ions_beyond_the_cell_eV": 0.09, "states": [{"charge": 1, "net_spin_μB": 0, "structure_in_HSE06": "One F lies 0.55 Å from a 4-fold site of C, with 2 Si at 1.81 to 1.82 Å. One C lies 0.48 Å from a 4-fold site of Si, with 3 C at 1.56 to 1.57 Å. Those two atoms are 2.66 Å apart.", "relaxation_energy_eV": {"HSE06": 0.63, "DD-r²SCAN": 0.77, "HISS": 0.89, "r²SCAN": 0.64}, "phonon_energy_meV": {"HSE06": 31, "DD-r²SCAN": 33, "HISS": 34, "r²SCAN": 31}, "Huang_Rhys_factor": {"HSE06": 18.0, "DD-r²SCAN": 22.0, "HISS": 24.0, "r²SCAN": 19.0}}, {"charge": 0, "net_spin_μB": 1, "structure_in_HSE06": "One F lies 0.77 Å from a 4-fold site of C, with 1 Si at 1.61 Å. One C lies 0.58 Å from a 4-fold site of Si, with 3 C at 1.57 Å. Those two atoms are 2.40 Å apart.", "relaxation_energy_eV": {"HSE06": 0.74, "DD-r²SCAN": 0.79, "HISS": 0.84, "r²SCAN": 0.69}, "phonon_energy_meV": {"HSE06": 32, "DD-r²SCAN": 33, "HISS": 34, "r²SCAN": 32}, "Huang_Rhys_factor": {"HSE06": 21.0, "DD-r²SCAN": 22.0, "HISS": 23.0, "r²SCAN": 20.0}}], "electron_capture": {"reaction": "C_Si–F_C(+1) + e⁻ → C_Si–F_C(0)", "centre": "attractive", "energy_released_eV": {"HSE06": 1.17, "DD-r²SCAN": 1.36, "HISS": 1.32, "r²SCAN": 0.99}, "barrier_on_the_curves_eV": {"HSE06": "not found, as the level stops moving", "DD-r²SCAN": "not found, as the level stops moving", "HISS": "not found, as the level stops moving", "r²SCAN": "not found, as the level stops moving"}, "Marcus's_barrier_eV": {"HSE06": 0.08, "DD-r²SCAN": 0.11, "HISS": 0.06, "r²SCAN": 0.04}, "emitted_light_eV": {"HSE06": 0.42, "DD-r²SCAN": 0.57, "HISS": 0.48, "r²SCAN": 0.3}, "absorbed_light_that_frees_the_carrier_eV": {"HSE06": 1.8, "DD-r²SCAN": 2.13, "HISS": 2.21, "r²SCAN": 1.63}, "no_cross_section": "The curves give none."}, "hole_capture": {"reaction": "C_Si–F_C(0) + h⁺ → C_Si–F_C(+1)", "centre": "neutral", "energy_released_eV": {"HSE06": 1.97, "DD-r²SCAN": 2.14, "HISS": 2.36, "r²SCAN": 1.62}, "barrier_rests_on_an_extended_curve_in": "HSE06, DD-r²SCAN and HISS", "barrier_on_the_curves_eV": {"HSE06": "0.6 to 1.2, by where the extension begins", "r²SCAN": "not found, as the level stops moving"}, "Marcus's_barrier_eV": {"HSE06": 0.6, "DD-r²SCAN": 0.59, "HISS": 0.65, "r²SCAN": 0.34}, "emitted_light_eV": {"HSE06": 1.34, "DD-r²SCAN": 1.37, "HISS": 1.47, "r²SCAN": 0.98}, "its_width_at_0_K_eV": {"r²SCAN": 0.26}, "absorbed_light_that_frees_the_carrier_eV": {"HSE06": 2.72, "DD-r²SCAN": 2.94, "HISS": 3.2, "r²SCAN": 2.31}, "direct_multiphonon_cross_section_at_300_K_cm²": {"DD-r²SCAN": 1.3e-19, "HISS": 1.2e-18}, "its_range_among_the_hybrids_in_decades": 1.0, "in_HSE06": {"coupling_eV_per_u½Å": 0.0062, "coupling_taken_at": "C_Si–F_C(+1)", "Sommerfeld_factor_at_300_K": 1.0}}, "agreement_between_methods": {"the_level_lies": {"in the gap's upper half": "HSE06, DD-r²SCAN, HISS and r²SCAN"}, "the_electron's_capture_is": {"inverted": "HSE06, DD-r²SCAN, HISS and r²SCAN"}, "the_hole's_capture_is": {"inverted": "HSE06, DD-r²SCAN, HISS and r²SCAN"}, "range_of_λ_among_the_hybrids_as_percent_of_its_mean": 23}, "atoms_in_HSE06": {"orbital_that_takes_the_carrier": "By Löwdin's projections at x = 0.43 and one k-point, which can make like atoms differ, it has 36% on Si3 (mostly p), 15% on Si1 (mostly p) and 6% on C1 (mostly p), and 9% on the half of the atoms that is furthest from the defect.", "bonds_and_near_distances_that_change_most_Å_from_+1_to_0": ["Si1–F1 1.814 → 2.403", "Si2–F1 1.823 → 1.613", "Si1–C5 1.825 → 1.971", "C7–Si3 1.839 → 1.969", "C6–Si4 1.935 → 1.866", "Si5–C7 1.890 → 1.938"], "columns": "atom | place at x = 0, in Å from the defect's middle | move to x = 1, in Å | moments at x = 0 and 1, in μB | Bader charges likewise", "nearest_atoms": ["F1 | -0.21 1.19 -0.56 | 0.41 -0.57 -0.32 | -0.05 0.02 | -0.98 -0.94", "C1 | 0.21 -1.19 0.56 | -0.01 -0.09 0.03 | 0.42 0.47 | -0.07 -0.05", "C2 | 1.56 -1.59 -0.13 | -0.01 -0.02 -0.01 | 0.04 0.04 | -2.05 -2.05", "C3 | 0.21 -0.84 2.08 | -0.01 0.00 0.01 | 0.03 0.03 | -2.03 -2.03", "C4 | -1.14 -1.58 -0.14 | -0.01 -0.03 0.00 | 0.04 0.04 | -2.05 -2.05", "Si1 | -1.51 2.03 0.40 | 0.34 0.01 0.09 | -0.03 0.01 | 2.91 2.17", "Si2 | 0.16 1.07 -2.34 | 0.04 -0.08 -0.11 | -0.02 0.00 | 2.93 3.00", "Si3 | 1.96 2.05 0.48 | -0.38 0.00 0.02 | -0.33 0.01 | 2.37 2.17", "C5 | -2.89 1.04 -0.25 | 0.17 0.02 0.02 | 0.00 0.01 | -2.87 -2.78", "C6 | 1.71 0.17 -2.71 | 0.06 -0.04 -0.13 | 0.00 0.01 | -2.86 -2.88", "C7 | 3.32 1.04 -0.24 | -0.19 0.04 0.01 | -0.03 0.01 | -2.88 -2.78", "Si4 | 1.74 0.15 -4.64 | 0.03 -0.02 -0.06 | 0.00 0.00 | 2.84 2.87", "Si5 | 4.85 1.93 0.40 | -0.10 0.01 -0.01 | -0.03 0.00 | 2.85 2.82"]}, "curves_in_HSE06": {"columns": "x | Q in u½Å | the cell's energy in eV above its own minimum, of C_Si–F_C(+1) | of C_Si–F_C(0). Brackets mark a point that the curve leaves out, as one charge's electrons are changing their state there or before it, and a dash one that wasn't obtained.", "points": ["-0.73 | -3.53 | 2.634 | (3.258)", "-0.57 | -2.75 | 1.433 | (2.092)", "-0.40 | -1.94 | 0.631 | (1.314)", "-0.27 | -1.29 | 0.247 | (0.939)", "0.00 | 0.00 | 0.000 | 0.653", "0.14 | 0.69 | 0.044 | 0.623", "0.29 | 1.38 | 0.143 | 0.588", "0.43 | 2.07 | 0.260 | 0.499", "0.57 | 2.76 | 0.385 | 0.354", "0.71 | 3.45 | (0.500) | 0.189", "0.86 | 4.14 | (0.511) | 0.054", "1.00 | 4.83 | (0.543) | 0.000", "1.24 | 5.97 | (0.819) | 0.193", "1.41 | 6.80 | (1.294) | 0.628", "1.59 | 7.68 | (2.129) | 1.428", "1.77 | 8.55 | (3.365) | 2.636"]}, "host_crystal": {"primitive_cell_Å": ["3.0779 0.0000 0.0000", "-1.5390 2.6655 0.0000", "0.0000 0.0000 10.0772"], "supercell_matrix": [[0, 4, 0], [2, -1, -1], [-5, -2, 0]], "nearest_image_Å": 12.3, "means_over_directions_in_r²SCAN": {"optical_permittivity": 6.64, "static_permittivity": 10.0, "mean_longitudinal_optical_phonon_meV": 121}, "masses_of_one_band_and_valley_in_HSE06": {"electron": {"density_of_states": 0.35, "harmonic_mean": 0.34}, "hole": {"density_of_states": 1.6, "harmonic_mean": 0.68}}}, "notes_on_the_results": {"notes_with_values_in_HSE06_unless_they_name_another_method": ["C_Si–F_C(+1) has opposed moments, and may be a broken-symmetry stand-in for its true spin state.", "When the lowest C_Si–F_C(0) was given a hole, it relaxed to a state 0.28 eV above the lowest C_Si–F_C(+1).", "In HSE06, DD-r²SCAN, HISS and r²SCAN the level stops moving along the line before it reaches the conduction band. An excited state, which an extended curve may follow, or other motions could still take it there, so this doesn't show that electrons are captured slowly.", "In HSE06 the range of the hole's barrier includes an extension from a point at which two orbitals seem to mix, which tends to be too high.", "In HSE06, DD-r²SCAN and HISS the carrier changes its orbital on the defect between the minima. The curves keep to one orbital, so barriers beyond that change are less sure.", "In HSE06, DD-r²SCAN, HISS and r²SCAN an atom moves by over 0.6 Å, so one straight vibration describes the change only roughly.", "In r²SCAN the level stops moving along the line before it reaches the valence band. An excited state, which an extended curve may follow, or other motions could still take it there, so this doesn't show that holes are captured slowly.", "In r²SCAN the carrier moves to other atoms on the way to the valence band, and the curves follow it. Its first orbital might still reach the band."]}, "run_times": ["HSE06 relaxation and search for lower electronic states in our DFT code, 4 runs (160 atoms): 26 to 40 s each on one H100.", "HSE06 in our DFT code: both charges' relaxations, the points of both curves, and the searches for lower electronic states (160 atoms): 294 s on one H100.", "HSE06 relaxation of the perfect supercell, and band edges in the primitive cell, in our DFT code (160 atoms): 17 s on one H200.", "HSE06 electron–phonon couplings with the band edges in our DFT code (160 atoms): 192 s on one H100.", "DD-r²SCAN in our DFT code: both charges' relaxations, the points of both curves, and the searches for lower electronic states (160 atoms): 447 s on one H100.", "DD-r²SCAN relaxation of the perfect supercell, and band edges in the primitive cell, in our DFT code (160 atoms): 17 s on one H200.", "HISS in our DFT code: both charges' relaxations, the points of both curves, and the searches for lower electronic states (160 atoms): 365 s on one H100.", "HISS relaxation of the perfect supercell, and band edges in the primitive cell, in our DFT code (160 atoms): 24 s on one H200.", "r²SCAN in our DFT code: both charges' relaxations, the points of both curves, and the searches for lower electronic states (160 atoms): 2,361 s on 32 vCPUs (AMD EPYC 9755).", "r²SCAN relaxation of the perfect supercell, and band edges in the primitive cell, in our DFT code (160 atoms): 28 s on 32 vCPUs (AMD EPYC)."]}